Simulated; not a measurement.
{"material": "ZrO2 with Ge on 6.25% of the cation sites and Sn on 6.25% of the cation sites, stress-free", "series": ["Fluorite oxides with 2 Ge on cation sites and 2 Sn on cation sites, in a cell of 32 formula units, stress-free: the host changes", "ZrO2 with 2 Ge on cation sites and 2 X on cation sites, in a cell of 32 formula units, stress-free: the element X changes", "ZrO2 with n Ge on cation sites and n Sn on cation sites, in a cell of 32 formula units, stress-free: the number n changes"], "method": "Plane-wave PAW DFT in our DFT code, with static nuclei, in a neutral periodic cell of 32 formula units, Zr28Ge2Sn2O64. Structures were searched with the learned potential PET-MAD, which also proposed the steps, and relaxed on r²SCAN+rVV10's forces at the k-point (¼, ¼, ¼). Values in r²SCAN, PBEsol and LDA are each relaxed again in that functional, on its own lattice, and HSE06's are single points on the r²SCAN+rVV10 structures. Energies, gaps and charges are taken on four k-points that include Γ, after a search for lower electronic states, which also tries spin in the main method, and in the others if the gap is narrow. A gap is between the last filled and the first empty level there, a defect's included. The smooth cutoff is centred at 570 eV, or 510 eV in HSE06. The cell's edges are free and its angles held, but for the monoclinic phase's own. The polar phase's long axis is a, its polar and spacer layers alternate along b, and its polar axis is c. Space groups are those of the pure oxides. Each phase was tested for a plateau by relaxing its atoms further, towards 0.001 eV/Å, and then its cell if they moved, and any fall of over 0.5 meV per formula unit was kept. The cations are in one fixed quasi-random arrangement. Coordinations are Hoppe's effective ones, with their weighted bond lengths. The search for the tetragonal phase leans against forms in which Hf and Zr lose their eighth bond, and of two searches for a sevenfold phase, one that keeps it whole is preferred to one that half collapses. Two cells' levels are lined up by the mean electrostatic potential at their O atoms. There is no vibrational, surface or interface energy.", "known_errors": ["The checks against measurements give mean differences, for r²SCAN+rVV10 unless another method is named. Our marks were set beforehand. A value's is in brackets, and changes between compositions or stresses have to be within 50% of their size, with 80% going the right way.", "The polar phase's lattice constants, against measured ones of HfO2 with Ce, Y or Zr and of ZrO2: 0.6% off on 16 values (mark 1%). This met our marks.", "The HSE06 gap, against a film of Hf0.5Zr0.5O2: 6% too high on 1 value (mark 10%). This met our marks.", "The tetragonal phase's energy over the monoclinic's at 0 K, against the heats of that change in hot HfO2 and ZrO2: 28% too high on 2 values (mark 30%); the change is 98% off. This missed our marks.", "Whether the dopants with which one lab found a high remanent polarisation (Y, La, Sr, Ba, Nd, Sm and Er) favour polar over monoclinic HfO2, at 6.25%, more than those with a low one (Al, Ga, In, Mg, Co and Ni): 42 of 42 pairs go the right way. This met our marks. The order within either group wasn't tested.", "Which way HfO2's phases move with more Y, Sr, Ba, Mg or Ce, against experiment: 5 of 6 go the right way. This met our marks. The wrong one is Mg's.", "Other dopants weren't checked, nor the effects of vacancies or strain.", "VASP's r²SCAN+rVV10 differs by 6% on 23 energies (of 36 meV per formula unit on average).", "In undoped crystals, on 33 energies (of 47 meV per formula unit on average), the differences from the RPA are 6% for r²SCAN+rVV10, 33% for r²SCAN, 13% for PBEsol, 35% for LDA and 50% for HSE06.", "A doped cell's stress-free phases are searched twice, the second time harder. So a lower form may remain.", "Another quasi-random arrangement of the dopants changed 84 energies between phases by 24% on average, and 28 meV per formula unit at most."], "energy_over_the_polar_phase_meV_per_formula_unit": {"monoclinic (P2₁/c)": {"r²SCAN+rVV10": -20.5, "r²SCAN": -32.8, "PBEsol": -36.8, "LDA": -26.2, "HSE06": -45.3, "methods_agree_on_the_sign": "yes"}, "antipolar orthorhombic (Pbca)": {"r²SCAN+rVV10": 22.3, "r²SCAN": 33.5, "PBEsol": 19.4, "LDA": 12.0, "HSE06": 40.3, "methods_agree_on_the_sign": "yes"}, "tetragonal (P4₂/nmc)": {"r²SCAN+rVV10": -23.1, "r²SCAN": -18.3, "PBEsol": -17.6, "LDA": -32.2, "HSE06": -16.2, "methods_agree_on_the_sign": "yes"}}, "lowest_of_these": {"r²SCAN+rVV10": "tetragonal", "r²SCAN": "monoclinic", "PBEsol": "monoclinic", "LDA": "tetragonal", "HSE06": "monoclinic"}, "r²SCAN+rVV10_over_the_polar_phase_in_two_other_quasi_random_arrangements_searched_once_meV_per_formula_unit": [{"monoclinic": -32.2, "antipolar": 15.1, "tetragonal": -23.1}, {"monoclinic": -19.0, "antipolar": 26.8, "tetragonal": -18.2}], "changes": {"from": "ZrO2, stress-free", "the monoclinic (P2₁/c) phase's energy over the polar phase's, in meV per formula unit": {"r²SCAN+rVV10": 13.7, "r²SCAN": 17.6, "PBEsol": 15.9, "LDA": 13.3, "HSE06": 17.4, "methods_agree_on_the_sign": "yes"}, "the antipolar orthorhombic (Pbca) phase's energy over the polar phase's, in meV per formula unit": {"r²SCAN+rVV10": 36.1, "r²SCAN": 43.5, "PBEsol": 30.6, "LDA": 25.2, "HSE06": 47.7, "methods_agree_on_the_sign": "yes"}, "the tetragonal (P4₂/nmc) phase's energy over the polar phase's, in meV per formula unit": {"r²SCAN+rVV10": -49.9, "r²SCAN": -48.7, "PBEsol": -43.6, "LDA": -42.3, "HSE06": -47.9, "methods_agree_on_the_sign": "yes"}, "the polar phase's gap, in eV": {"r²SCAN+rVV10": -0.05, "r²SCAN": 0.01, "PBEsol": -0.2, "LDA": -0.21, "HSE06": -0.07, "methods_agree_on_the_sign": "too close to tell"}, "the polar phase's last filled and first empty levels, in eV": {"HSE06": [-0.02, -0.08]}}, "phases": {"polar orthorhombic (Pca2₁)": {"search": "PET-MAD relaxed 51 starts, of which 51 kept this phase, and r²SCAN+rVV10 refined 2.", "r²SCAN+rVV10": {"a_b_c_A": [5.317, 5.034, 5.074], "volume_per_cation_site_A3": 33.96, "by_element": {"Ge": {"coordination": 5.6, "bond_A": 1.917, "bader_charge_e": 2.52}, "Zr": {"coordination": 6.4, "bond_A": 2.131, "bader_charge_e": 2.69}, "Sn": {"coordination": 6.0, "bond_A": 2.078, "bader_charge_e": 2.6}, "O": {"coordination": 3.1, "bond_A": 2.108, "bader_charge_e": -1.34}}, "mean_anion_shifts_from_fluorite_A": {"tetragonal_along_a": 0.395, "polar_along_c": 0.205, "antipolar_along_c": 0.253}, "rms_shift_from_the_pure_phase_A": 0.19}, "r²SCAN": {"a_b_c_A": [5.35, 5.044, 5.089]}, "PBEsol": {"a_b_c_A": [5.297, 5.028, 5.064]}, "LDA": {"a_b_c_A": [5.237, 4.994, 5.025]}, "gap_eV": {"r²SCAN+rVV10": 4.35, "r²SCAN": 4.41, "PBEsol": 3.67, "LDA": 3.69, "HSE06": 5.45}}, "monoclinic (P2₁/c)": {"search": "PET-MAD relaxed 51 starts, of which 51 kept this phase, and r²SCAN+rVV10 refined 2.", "r²SCAN+rVV10": {"a_b_c_A": [5.369, 5.122, 5.133], "angles_deg": [90.0, 90.0, 98.4], "volume_per_cation_site_A3": 34.92, "by_element": {"Ge": {"coordination": 5.2, "bond_A": 1.905, "bader_charge_e": 2.51}, "Zr": {"coordination": 6.4, "bond_A": 2.129, "bader_charge_e": 2.68}, "Sn": {"coordination": 6.3, "bond_A": 2.094, "bader_charge_e": 2.61}, "O": {"coordination": 3.2, "bond_A": 2.111, "bader_charge_e": -1.33}}}, "r²SCAN": {"a_b_c_A": [5.386, 5.135, 5.144], "angles_deg": [90.0, 90.0, 98.5]}, "PBEsol": {"a_b_c_A": [5.345, 5.114, 5.144], "angles_deg": [90.0, 90.0, 98.8]}, "LDA": {"a_b_c_A": [5.287, 5.073, 5.115], "angles_deg": [90.0, 90.0, 98.8]}, "gap_eV": {"r²SCAN+rVV10": 4.1, "r²SCAN": 4.11, "PBEsol": 3.4, "LDA": 3.38, "HSE06": 5.19}, "last_filled_and_first_empty_levels'_shifts_from_the_polar_phase_eV": {"HSE06": [0.02, -0.25]}}, "antipolar orthorhombic (Pbca)": {"search": "PET-MAD relaxed 59 starts, of which 59 kept this phase, and r²SCAN+rVV10 refined 3.", "r²SCAN+rVV10": {"a_b_c_A": [5.225, 5.021, 5.066], "volume_per_cation_site_A3": 33.23, "by_element": {"Ge": {"coordination": 5.8, "bond_A": 1.953, "bader_charge_e": 2.48}, "Zr": {"coordination": 6.8, "bond_A": 2.146, "bader_charge_e": 2.69}, "Sn": {"coordination": 6.6, "bond_A": 2.125, "bader_charge_e": 2.59}, "O": {"coordination": 3.3, "bond_A": 2.126, "bader_charge_e": -1.34}}}, "r²SCAN": {"a_b_c_A": [5.235, 5.035, 5.08]}, "PBEsol": {"a_b_c_A": [5.218, 5.014, 5.058]}, "LDA": {"a_b_c_A": [5.18, 4.978, 5.016]}, "gap_eV": {"r²SCAN+rVV10": 3.88, "r²SCAN": 3.87, "PBEsol": 3.26, "LDA": 3.31, "HSE06": 4.99}, "last_filled_and_first_empty_levels'_shifts_from_the_polar_phase_eV": {"HSE06": [0.12, -0.34]}}, "tetragonal (P4₂/nmc)": {"search": "PET-MAD relaxed 51 starts, of which 51 kept this phase, and r²SCAN+rVV10 refined 3.", "r²SCAN+rVV10": {"a_b_c_A": [5.237, 5.063, 5.071], "volume_per_cation_site_A3": 33.62, "by_element": {"Ge": {"coordination": 4.0, "bond_A": 1.787, "bader_charge_e": 2.5}, "Zr": {"coordination": 6.4, "bond_A": 2.14, "bader_charge_e": 2.7}, "Sn": {"coordination": 6.2, "bond_A": 2.094, "bader_charge_e": 2.6}, "O": {"coordination": 3.0, "bond_A": 2.099, "bader_charge_e": -1.34}}, "rms_shift_from_the_pure_phase_A": 0.19, "share_of_Hf_and_Zr_with_eight_bonds_of_those_that_vacancies_allow": 0.96}, "r²SCAN": {"a_b_c_A": [5.269, 5.073, 5.081]}, "PBEsol": {"a_b_c_A": [5.21, 5.055, 5.063]}, "LDA": {"a_b_c_A": [5.125, 5.019, 5.033]}, "gap_eV": {"r²SCAN+rVV10": 4.1, "r²SCAN": 4.14, "PBEsol": 3.44, "LDA": 3.36, "HSE06": 5.19}, "last_filled_and_first_empty_levels'_shifts_from_the_polar_phase_eV": {"HSE06": [-0.03, -0.3]}}, "non-polar orthorhombic (Pbcn)": {"search": "PET-MAD relaxed 51 starts, of which 49 kept this phase, and r²SCAN+rVV10 refined 3.", "not_found": "In r²SCAN+rVV10 it relaxed to a structure nearer to the tetragonal phase. It ended 0.19 Å rms from the pure tetragonal phase, with 0 atoms over 0.7 Å from its sites, and 6% of the way to the polar phase. That end lies at -23.1 meV per formula unit from the polar phase."}}, "r²SCAN+rVV10_structure_of_the_polar_phase": {"cell_A": [[10.634, 0.0, 0.0], [0.0, 10.068, 0.0], [0.0, 0.0, 10.149]], "fractional_positions": {"Ge": "0.0297 0.9951 0.0089; 0.5357 0.4979 0.5115", "Zr": "0.0184 0.0107 0.4947; 0.9859 0.2328 0.2381; 0.9806 0.2361 0.7518; 0.0134 0.5107 0.9978; 0.0037 0.5010 0.5056; 0.9834 0.7453 0.2512; 0.9911 0.7509 0.7531; 0.2437 0.0117 0.2491; 0.2343 0.0044 0.7546; 0.2671 0.2536 0.0098; 0.2663 0.2466 0.5047; 0.2312 0.5040 0.7450; 0.2679 0.7393 0.9957; 0.2609 0.7401 0.4921; 0.5051 0.0067 0.0048; 0.5127 0.0065 0.4970; 0.4915 0.2580 0.2590; 0.4831 0.2435 0.7503; 0.5190 0.5136 0.9897; 0.4830 0.7376 0.2479; 0.7325 0.0051 0.2429; 0.7283 0.0070 0.7513; 0.7597 0.2447 0.9968; 0.7673 0.2367 0.4936; 0.7342 0.5062 0.2501; 0.7445 0.5091 0.7470; 0.7657 0.7510 0.9998; 0.7648 0.7503 0.5064", "Sn": "0.2169 0.5039 0.2587; 0.4782 0.7399 0.7410", "O": "0.1445 0.1380 0.1232; 0.1154 0.1460 0.3738; 0.1400 0.1435 0.6300; 0.0840 0.1179 0.8811; 0.0716 0.4000 0.1685; 0.1788 0.4084 0.4332; 0.0673 0.4036 0.6759; 0.1779 0.4047 0.9198; 0.1421 0.6414 0.1265; 0.0947 0.6342 0.3777; 0.1415 0.6404 0.6244; 0.1137 0.6430 0.8756; 0.0690 0.9090 0.1660; 0.1774 0.9026 0.4112; 0.0742 0.9055 0.6655; 0.1748 0.9035 0.9270; 0.3946 0.1237 0.1324; 0.3651 0.1193 0.3796; 0.3887 0.1033 0.6302; 0.3470 0.1166 0.8815; 0.3221 0.3565 0.1824; 0.4365 0.3650 0.4345; 0.3185 0.3414 0.6783; 0.4301 0.3494 0.9248; 0.3996 0.6217 0.1040; 0.3350 0.6295 0.3436; 0.4074 0.6049 0.5958; 0.3640 0.6099 0.8569; 0.3258 0.8588 0.1555; 0.4238 0.8506 0.4145; 0.3179 0.8391 0.6686; 0.4252 0.8523 0.9062; 0.6415 0.1417 0.1244; 0.6140 0.1399 0.3741; 0.6364 0.1395 0.6241; 0.5958 0.1381 0.8768; 0.5752 0.4062 0.1620; 0.6756 0.4001 0.4229; 0.5696 0.4054 0.6688; 0.6811 0.4087 0.9144; 0.6445 0.6436 0.1226; 0.5855 0.6164 0.3731; 0.6498 0.6221 0.6089; 0.6128 0.6495 0.8610; 0.5697 0.9042 0.1705; 0.6763 0.9009 0.4146; 0.5750 0.8903 0.6599; 0.6774 0.9110 0.9269; 0.9021 0.0998 0.0973; 0.8652 0.1049 0.3613; 0.8884 0.1068 0.6148; 0.8356 0.1343 0.8527; 0.8211 0.3380 0.1731; 0.9287 0.3423 0.4130; 0.8245 0.3508 0.6580; 0.9272 0.3527 0.9188; 0.8913 0.6063 0.1294; 0.8482 0.6130 0.3797; 0.8949 0.6157 0.6312; 0.8646 0.6200 0.8783; 0.8201 0.8418 0.1757; 0.9302 0.8467 0.4254; 0.8219 0.8454 0.6797; 0.9336 0.8666 0.9284"}}, "run_times": ["one phase's search with PET-MAD, and its r²SCAN+rVV10 relaxations in our DFT code, 20 runs (96 atoms): 142 to 636 s each on 8 vCPUs (AMD EPYC 9755, Intel Xeon, Intel Xeon 6975P-C).", "tighter r²SCAN+rVV10 relaxations of the phases in our DFT code, 12 runs (96 atoms): 48 to 78 s each on 8 vCPUs (AMD EPYC 9755).", "r²SCAN+rVV10 single points in our DFT code, with a search for lower electronic states and Bader charges (96 atoms): 1,661 s on 8 vCPUs (AMD EPYC 9755).", "the phases, bands and saddle relaxed again in r²SCAN, in our DFT code, with steps from PET-MAD (96 atoms): 2,420 s on 8 vCPUs (AMD EPYC 9755).", "tighter r²SCAN relaxations of the phases in our DFT code (96 atoms): 293 s on 8 vCPUs (AMD EPYC 9755).", "r²SCAN single points in our DFT code, with a search for lower electronic states (96 atoms): 891 s on 8 vCPUs (AMD EPYC 9755).", "the phases, bands and saddle relaxed again in PBEsol, in our DFT code, with steps from PET-MAD (96 atoms): 1,458 s on 8 vCPUs (AMD EPYC 9755).", "tighter PBEsol relaxations of the phases in our DFT code (96 atoms): 162 s on 8 vCPUs (AMD EPYC 9755).", "PBEsol single points in our DFT code, with a search for lower electronic states (96 atoms): 220 s on 8 vCPUs (AMD EPYC 9755).", "the phases, bands and saddle relaxed again in LDA, in our DFT code, with steps from PET-MAD (96 atoms): 1,904 s on 8 vCPUs (AMD EPYC 9755).", "tighter LDA relaxations of the phases in our DFT code (96 atoms): 172 s on 8 vCPUs (AMD EPYC 9755).", "LDA single points in our DFT code, with a search for lower electronic states (96 atoms): 131 s on 8 vCPUs (AMD EPYC 9755).", "HSE06 single points in our DFT code, with a search for lower electronic states (96 atoms): 55 s on one H100.", "r²SCAN+rVV10 single points in our DFT code, with a search for lower electronic states, 2 runs (96 atoms): 192 to 241 s each on 8 vCPUs (AMD EPYC 9755)."]}